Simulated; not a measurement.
{"formula": "CoIr", "space_group": "I4_1/amd", "property": "plasma frequency and Fermi velocity", "method": {"name": "r²SCAN", "program": "The DFT code and BoltzTraP2 26.3.1", "known_error": "In our tests on 28 metals, its plasma frequencies missed the measured ones by 13% in the median and were mostly too high, most of all in the magnets Fe and FeSn, at 1.7 and 2.6 times the measured."}, "notes": ["BoltzTraP2 interpolated the bands from 2266 irreducible k-points. The sums over the Fermi surface are at 300 K, without spin–orbit coupling. The plasma frequency is Drude's, unscreened. All electrons are taken to have one mean free path λ, which isn't calculated. Correlations that make electrons heavier are left out.", "These are the figures of the magnetic order that is given, and can change much with that order.", "The remaining notes are on the crystal's structure and ground state.", "r²SCAN puts the magnetic metals Cr, Fe and Co too low in energy beside many of their compounds, so one that has been made can seem unstable, most of all where that element is among its competing phases.", "A non-collinear magnetic order, of which none was calculated, may be lower.", "r²SCAN can give a metal moments that are too large, or that the real one lacks, and can choose the wrong order."], "caution": "The crystal's structure or ground state is in some doubt; see the notes after the results.", "values": {"plasma_frequency_eV": 5.59, "rms_fermi_velocity_1e5_m_per_s": 4.04, "resistivity_times_mean_free_path_1e-16_ohm_m2": 6.9, "lowest_plasma_frequency_eV": 5.23, "highest_plasma_frequency_eV": 5.76, "resistivity_times_mean_free_path_along_best_axis_1e-16_ohm_m2": 6.63, "resistivity_times_mean_free_path_along_worst_axis_1e-16_ohm_m2": 7.51, "spin_polarisation_of_current_percent": -29}, "structure": {"origin_choice": 2, "cell": {"a": 3.7, "c": 7.379}, "sites": [["Co", "4a", 0, 0.75, 0.125], ["Ir", "4b", 0, 0.25, 0.375]], "relaxed_in": "r²SCAN", "starting_structure": "a calculated one from the Alexandria database"}, "ground_state": {"method": "r²SCAN", "program": "dft", "energy_above_hull_meV_per_atom": 60, "magnetic_order": "ferromagnetic"}, "notes_on_the_results": {"notes": ["The plasma frequency is 5.76 eV in the ab plane and 5.23 along c, with a root mean square of 5.59.", "The resistivity times λ is 6.63 × 10⁻¹⁶ Ω m² in the ab plane and 7.51 along c, with a harmonic mean of 6.90.", "The mean plasma frequency is 3.32 eV for the majority spin and 4.50 eV for the minority spin, which add in squares. In these sums the two spins have 0.34 and 0.58 states per eV and atom, with root-mean-square velocities of 3.94 and 4.10 × 10⁵ m/s. With one relaxation time, the current's spin polarisation is 29%, in favour of the minority spin.", "The remaining notes are on the crystal's structure and ground state.", "Another structure of this formula, one from the Materials Project in space group P-6m2, lies 49 meV per atom below the crystal."]}, "run_times": {"this_property": ["r²SCAN single point with band energies, 10 runs (4 atoms, 4,800 k-points, spin-polarised): from 12 s (bands at 330 k-points) to 20 s (bands at 755 k-points) on 16 vCPUs (AMD EPYC), summing to 2.3 min.", "BoltzTraP2, band interpolation and Boltzmann transport, 4 runs (4 atoms, 14 bands): from 10 s (153 irreducible k-points) to 55 s (2,266 irreducible k-points) on 4 vCPUs (AMD EPYC), summing to 1.7 min.", "Together these used 44 vCPU-minutes."]}}